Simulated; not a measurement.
{"formula": "CdAl4As4Se", "space_group": "R3m", "property": "band gap under pressure", "method": {"name": "r²SCAN, from cells of slightly less and more volume with the shape and atoms relaxed, at 0 K", "program": "dft", "known_error": "In our tests of r²SCAN on nine mostly stiff crystals without moments, the gap's dE/d ln V was on average 1.0 eV from the measured one and its dE/dP 7 meV per GPa, though a soft crystal's error per GPa can be many times that."}, "notes": ["The remaining notes are on the crystal's structure and ground state.", "The gap in r²SCAN is typically 20 to 30% too narrow, by our tests."], "caution": "Some of these results are doubtful; see the notes after them.", "structure": {"cell": {"a": 4.05, "c": 50.354}, "sites": [["Cd", "3a", 0, 0, 0], ["Al", "3a", 0, 0, 0.1964], ["Al", "3a", 0, 0, 0.4], ["Al", "3a", 0, 0, 0.5944], ["Al", "3a", 0, 0, 0.7982], ["As", "3a", 0, 0, 0.0512], ["As", "3a", 0, 0, 0.2455], ["As", "3a", 0, 0, 0.4491], ["As", "3a", 0, 0, 0.8473], ["Se", "3a", 0, 0, 0.642]], "relaxed_in": "r²SCAN", "starting_structure": "a calculated one, made by putting other elements into a structure from the Materials Project or the Crystallography Open Database and relaxing it with the learned potential PET-OMat"}, "values": {"gap_slope_with_pressure_meV_per_GPa": null, "gap_slope_with_log_volume_eV": null, "least_direct_gap_slope_with_log_volume_eV": -6.4, "hydrostatic_bulk_modulus_GPa": 70.5}, "ground_state": {"method": "r²SCAN", "program": "dft", "energy_above_hull_meV_per_atom": 11, "band_gap_eV": 1.94, "magnetic_order": "none"}, "notes_on_the_results": {"notes": ["With 2% less and more volume (steps of 0.02 in ln V), and the shape and atoms relaxed, the pressure changes by +1.47 and −1.35 GPa, which is a bulk modulus of 70.5 GPa. Each 1% of volume changes a by 0.35% and c by 0.30%.", "The r²SCAN gap changes by −30 meV when squeezed and by +4 meV when stretched. Those make no single slope, as the bottom of the conduction bands moves to another k-point when stretched. The squeezed side alone gives a dE/d ln V of 1.52 eV and the stretched side 0.18, and neither counts as a result.", "The least direct gap changes by +127 meV when squeezed and by −129 meV when stretched, so its dE/d ln V is −6.40 eV and its dE/dP is 90.8 meV per GPa."]}, "run_times": {"this_property": ["r²SCAN relaxation in a fixed cell, 5 runs (10 atoms, 196 k-points): from 11 s (2 steps) to 19 s (4 steps) on 16 vCPUs (AMD EPYC), summing to 71 s.", "r²SCAN single point with band energies, 3 runs (10 atoms, 49 k-points, bands at 19 k-points): 13 to 15 s each on 4 vCPUs (AMD EPYC), summing to 41 s.", "Together these used 22 vCPU-minutes."]}}